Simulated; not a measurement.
{"title": "A matched pair for the selective deposition of Al₂O₃: AlMe₂(OiPr), with no inhibitor, on Co(0001) and on SiO₂", "precursor": "AlMe₂(OiPr) [isopropoxodimethylaluminium]", "series": ["Selective deposition: AlMe₂(OiPr) [isopropoxodimethylaluminium], with no inhibitor, on two surfaces. The first is each member in turn, and the second is amorphous SiO₂ with 4.1 OH per nm²", "Selective deposition: each precursor, with no inhibitor, on two surfaces. The first is bare Co(0001), and the second is amorphous SiO₂ with 4.1 OH per nm²"], "method": "Plane-wave PAW DFT, on periodic slabs. Learned potentials quenched any glass and proposed the poses and paths, and r²SCAN+rVV10 refined the lowest, so it gives the structures, bond lengths and charges. The other functionals' energies are single points on those structures, with hybrids only where the slab has a gap. A lower pose or path may exist, and only a few sorts of first reaction were searched.", "known_errors": "Such calculations failed our test of whether they predict a measured selectivity. A kinetic rule, which we fixed beforehand, turned their energies into a call of growth on one surface, on the other, or with no selectivity. It was right for 22 of 50 published cases (44%), where always saying “no selectivity” is right for 25. Of the 25 selective cases it got 6 and had 3 backwards, and it called 9 of the other 25 selective. Where all the functionals agreed it was right for 19 of 38. On 24 further cases it got 11, as does that same guess. This tests the slabs, the energies and that rule together, and says nothing of any one energy's accuracy. The simpler comparisons of rates that are given here weren't tested themselves, and neither they nor the methods' agreement should be read as a forecast of whether or where a film grows. Each surface is one small, ideal patch, which is taken to stay as it is. A rate is that of the most reactive site that was found, however scarce, so a face with few such sites can seem as reactive as one with many. Steps, grain boundaries, dirt, later reactions, the precursor's decomposition in the gas and the growth of nuclei are left out, so a ratio of first steps' rates isn't a film's selectivity. This method's transition states missed our check against measurements: r²SCAN+rVV10 put 18 of 19, mostly of small molecules on silicon and metals, lower against the gas than experiments do, and was off by 0.38 eV on average (76% of their mean size, or 3.7 decades in a rate at 250 °C), and rev-vdW-DF2 by 0.30 eV (59%). A second check judged r²SCAN+rVV10's mean errors by pass marks that we fixed beforehand. Its measurements are mostly of small molecules, and its desorptions mostly of weakly bound ones, near 200 K. The 55 free-energy barriers to desorption from metals were 22% off, mostly too high, which passes, but is no better than guessing one value for all (rev-vdW-DF2 was 30% off, mostly too low, and misses). Without Au and Ag r²SCAN+rVV10's error is 32%, which would miss. The 31 on bare oxides and graphite were 18% off, which passes (rev-vdW-DF2 was 29% off, and misses). The 20 prefactors of desorption were 1.5 decades off, mostly too high, which only just passes, but is no better than guessing one value for all. The 16 free-energy barriers to a first reaction on metals were 26% off, mostly too low, which misses (rev-vdW-DF2 was 26% off, mostly too low, and misses). The 14 free-energy barriers to a layer's decomposition on metals were 51% off, mostly too high, which misses, and is no better than guessing one value for all (rev-vdW-DF2 was 50% off, and misses). The worst was four times too high, in a perfect layer that left its fragments no free site, and 3 more layers gave no value. The 10 chances that a precursor reacts at a collision were 4.2 decades off, too high in 8, which misses, and is no better than guessing one value for all (rev-vdW-DF2 was 4.0 decades off, too high in 8, and misses). About half of those references are our estimates from the dose that saturates a face, whereas the calculation is for its best site. The 12 chances that H₂ or CH₄ reacts at a collision with a metal were 1.6 decades off, too high in 12, which passes (rev-vdW-DF2 was 1.0 decades off, too high in 10, and passes). The 43 full layers' densities were 27% off, which misses. On metals the outcome was right for 42 of 43 molecules that react on heating, and 18 of 27 that leave whole, which misses. Another 5 of its slowest cases hadn't ended. No rate was checked for a precursor of Mo, Ru or Hf, on a native oxide, or for any precursor on a layer. The SiO₂ slab isn't in its lowest form. The values here count from the slab as it was prepared, unless they say otherwise.", "definitions": "Energies are electronic ones, in eV, with no zero-point term. A binding energy, a top and a reaction energy count from the surface and the molecule apart, and are negative where they lie lower. A reaction's top is its highest saddle, or what stands in for one, and its products may lie higher still. Its barrier is that top above the whole molecule's bound state, as it's given. No barrier was searched between that state and the gas or a path's start, so the desorption barrier is taken as the binding's size. A reaction's values are those of the site where its path was followed, and its product may lie lower at another. A table of the fastest reaction's rates takes each method's own fastest at each temperature. A star marks what is bound to the surface, and ·H a molecule or ligand that has taken up a hydrogen.", "rates": {"about": "Rates are by transition-state theory, from each named method's energies on r²SCAN+rVV10's structures, with a value for each temperature. The spread is the range of the methods' logarithms. rev-vdW-DF2 and optB88-vdW are close kin, so their agreement shows little. Gases are ideal, with their translation, rigid rotation, symmetry number and spin. Calculated vibrations are r²SCAN+rVV10's harmonic ones, of the whole molecule and of the surface's light atoms that it engages. A small imaginary one counts as real, and any under 50 cm⁻¹ is raised to that. Estimated vibrations come from a rule of ours, which turns a gas's rigid motions into soft vibrations and is fitted to calculated ones, so their prefactors are only typical ones. On 919 calculated states, most of them outside that fit, it misses the free energy's thermal part by 12% on average (about 13-fold in a rate at 280 °C), and by far more with bulky ligands, so it's shifted to match a like calculated state where there is one. Every site is taken to cover 0.2 nm², to match the calculated one, to ignore its neighbours and to trap each molecule that strikes it while it's empty. Desorption follows from that by detailed balance. “At once” marks a constant over kT/h, about 10¹³ s⁻¹, where this theory fails and no spread is given. A reaction's rate is how fast an unreacted site is converted for good, if that were its only reaction. A product can fall back until its by-product leaves, or until a further step uses it up, which is assumed to take a second. Only the time that a site spends unreacted is counted, so a rate can exceed that step's. A reaction with no barrier, whose product lies below the bound molecule, is taken straight from the gas, with no wait as that molecule, so its rate is an upper limit. An H atom that splits off an arriving molecule on a metal is assumed not to return. The rate includes the wait for a molecule, so it can't exceed the collisions, and methods that all reach that limit may still differ on the barrier. Tunnelling, other conformers and a weakly bound molecule's free gliding are left out, so the spread isn't the whole error. These are single steps on an ideal face, and not rates of growth.", "celsius": [150, 250, 350], "pressures_Pa": {"precursor": 10}}, "surfaces": {"Co(0001)": {"is": "bare Co(0001)", "work_function_eV": {"r²SCAN+rVV10": 5.11}}, "SiO₂": {"is": "amorphous SiO₂ with 4.1 OH per nm²", "note": "This is one patch of 1.5 nm² of one glass, whose sites differ from each other and from other patches'. It has strained small rings, and hollows about 5 Å deep.", "its_form_here": "These are the values of another form of the surface, 0.02 eV below the prepared one in r²SCAN+rVV10, to which it relaxed once a molecule was taken off.", "slab's_band_edges_from_the_vacuum_eV": {"r²SCAN+rVV10": {"highest_filled": -7.92, "lowest_empty": -1.73}, "HSE06-D3(BJ)": {"highest_filled": -8.86, "lowest_empty": -1.55}}}}, "precursor_on_the_clean_surfaces": {"SiO₂": {"cell": "1.45 nm², 101 atoms before the gas, 1×1 k-points and 540 eV", "whole_molecule": {"held_by": "1 bond between its Al and the face's O and 1 hydrogen bond between its O and the face's H", "shortest_distances_Å": {"its Al to the face's O": 1.99, "its O to the face's H": 1.37}, "its_most_stretched_bond": "Al–O, by 5%", "bader_charge_of_the_bound_molecule_e": 0.12, "binding_energy_eV": {"r²SCAN+rVV10": -1.82, "optB88-vdW": -1.93, "HSE06-D3(BJ)": -1.81, "ωB97M-V": -1.75}, "vibrations": "calculated", "desorption": {"log10_prefactor_per_second_at_250_C": 20.6, "log10_rate_constant_per_second": {"r²SCAN+rVV10": [-0.5, 3.6, 6.3], "rev-vdW-DF2": [2.0, 5.5, 7.9], "optB88-vdW": [-1.8, 2.5, 5.4], "HSE06-D3(BJ)": [-0.4, 3.6, 6.3], "ωB97M-V": [0.4, 4.2, 6.9], "spread": [3.8, 3.0, 2.5]}}}, "fastest_reaction_by_r²SCAN+rVV10_at_250_C": {"equation": "O–H* + AlMe₂(OiPr) → O–AlMe₂* + iPrOH", "doubts": ["Some of these results are doubtful; see the notes after them."], "sort": "exchange of its OiPr with the face's O–H", "reaction_energy_with_the_by_product_in_the_gas_eV": {"r²SCAN+rVV10": -1.16, "rev-vdW-DF2": -0.99, "optB88-vdW": -1.08, "HSE06-D3(BJ)": -1.17, "ωB97M-V": -1.14, "spread": "0.18 eV (16%)"}, "desorption_barrier_of_the_by_product_eV": {"r²SCAN+rVV10": 0.92, "rev-vdW-DF2": 0.85, "optB88-vdW": 0.93, "HSE06-D3(BJ)": 0.87, "ωB97M-V": 0.87, "spread": "0.08 eV (9%)"}, "vibrations": "calculated", "notes_on_the_results": {"doubts": ["No barrier was found on the path to its product, so its rate is an upper limit."]}}, "log10_rate_of_the_fastest_reaction_per_site_per_second": {"r²SCAN+rVV10": [4.4, 4.3, 4.3], "rev-vdW-DF2": [4.4, 4.3, 4.3], "optB88-vdW": [4.4, 4.3, 4.3], "HSE06-D3(BJ)": [4.4, 4.3, 4.3], "ωB97M-V": [4.4, 4.3, 4.3], "spread": [0.0, 0.0, 0.0]}, "other_reactions": [{"equation": "O–H* + AlMe₂(OiPr) → O–AlMe(OiPr)* + CH₄", "r²SCAN+rVV10": {"reaction_energy_with_the_by_product_in_the_gas_eV": -3.22}}, {"equation": "AlMe₂(OiPr) → AlC₄H₁₀O* + CH₃*", "r²SCAN+rVV10": {"reaction_energy_eV": -2.13}}]}}, "run_times": {"about": "Measured hours of all the calculations that this pair draws on, most of which other records share. A card is a GPU.", "programs": ["dft", "dft", "PET-MAD-S 1.6.0", "PET-OMat-S 1.0.0", "simple-dftd3 1.7"], "r²SCAN+rVV10": {"core_hours": 898.78}, "rev-vdW-DF2": {"core_hours": 21.51}, "optB88-vdW": {"core_hours": 20.17}, "HSE06-D3(BJ)": {"core_hours": 10.38, "card_hours": 0.03}, "ωB97M-V": {"core_hours": 27.28, "card_hours": 0.06}, "searches, and other runs": {"core_hours": 213.6, "card_hours": 0.08}}}